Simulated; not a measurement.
{"formula": "ScMg5In2", "space_group": "Amm2", "property": "plasma frequency and Fermi velocity", "method": {"name": "r²SCAN", "program": "The DFT code and BoltzTraP2 26.3.1", "known_error": "In our tests on 28 metals, its plasma frequencies missed the measured ones by 13% in the median and were mostly too high, most of all in the magnets Fe and FeSn, at 1.7 and 2.6 times the measured."}, "notes": ["BoltzTraP2 interpolated the bands from 3490 irreducible k-points. The sums over the Fermi surface are at 300 K, without spin–orbit coupling. The plasma frequency is Drude's, unscreened. All electrons are taken to have one mean free path λ, which isn't calculated. Correlations that make electrons heavier are left out."], "structure": {"cell": {"a": 5.013, "b": 6.213, "c": 11.36}, "sites": [["Sc", "2a", 0, 0, 0], ["Mg", "2b", 0.5, 0, 0.3535], ["Mg", "4d", 0, 0.2464, 0.2555], ["Mg", "4e", 0.5, 0.2465, 0.1015], ["In", "2a", 0, 0, 0.512], ["In", "2b", 0.5, 0, 0.8481]], "relaxed_in": "r²SCAN", "starting_structure": "a calculated one from the Open Quantum Materials Database"}, "values": {"plasma_frequency_eV": 4.45, "rms_fermi_velocity_1e5_m_per_s": 6.27, "resistivity_times_mean_free_path_1e-16_ohm_m2": 16.9, "lowest_plasma_frequency_eV": 4.2, "highest_plasma_frequency_eV": 4.67, "resistivity_times_mean_free_path_along_best_axis_1e-16_ohm_m2": 16.3, "resistivity_times_mean_free_path_along_worst_axis_1e-16_ohm_m2": 17.7}, "ground_state": {"method": "r²SCAN", "program": "dft", "energy_above_hull_meV_per_atom": 38, "magnetic_order": "none"}, "notes_on_the_results": {"notes": ["The plasma frequency is 4.67 eV along b, 4.47 along c and 4.20 along a, with a root mean square of 4.45. On their own k-mesh, these sums have 0.43 states per eV and atom at the Fermi level.", "The resistivity times λ is 16.3 × 10⁻¹⁶ Ω m² along b, 16.8 along a and 17.7 along c, with a harmonic mean of 16.9."]}, "run_times": {"this_property": ["r²SCAN single point with band energies (8 atoms, 280 k-points, bands at 80 k-points): 23 s on 4 vCPUs (AMD EPYC).", "r²SCAN single point with band energies, 9 runs (8 atoms, 280 k-points): from 11 s (bands at 195 k-points) to 40 s (bands at 1,745 k-points) on 16 vCPUs (AMD EPYC), summing to 3.5 min.", "BoltzTraP2, band interpolation and Boltzmann transport, 4 runs (8 atoms, 6 bands): from 5 s (195 irreducible k-points) to 13 s (1,346 irreducible k-points) on 4 vCPUs (AMD EPYC), summing to 40 s.", "BoltzTraP2, band interpolation and Boltzmann transport (8 atoms, 6 bands, 3,490 irreducible k-points): 46 s on 32 vCPUs (AMD EPYC).", "Together these used 85 vCPU-minutes."]}}